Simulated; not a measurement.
{"formula": "LaRuGa3", "space_group": "Pm-3m", "property": "optical response and colour of a metal", "method": {"name": "r²SCAN", "program": "dft", "known_error": "In our tests on 21 metals, its reflectance near 633 nm missed the measured one by 4 percentage points in the median, but by 19 to 28 in copper, TiN and AuAl₂, and in an earlier test by 38 in VN."}, "notes": ["The spectrum is that of independent particles, without local fields or spin–orbit coupling. The free electrons' damping isn't calculated, but taken as 0.1 eV. The transitions between bands are smeared by 0.1 eV, and their lifetimes, which would smooth peaks and dips, are left out.", "A reflectance is a flat surface's at normal incidence, and the colour is that of its mirror reflection in daylight. They and ε are means over polarisations. The film is free-standing and has that mean ε, and the sunlight is AM1.5G. The sphere is far smaller than the wavelength, and a value for a range is a mean over photon energy.", "These are the figures of the magnetic order that is given, and can change much with that order. The plasma energy and colour can be far off if the moments are false. r²SCAN misplaces the f levels of La, so the transitions from or to them are unreliable.", "The lowest plasmon is taken as the first energy at which ε₁ rises through zero with an ε₂ under 2, or under 5 if that zero is sharp. The strongest peak of energy loss can lie far higher. Over 8 eV ε₁ often grazes zero, so the plasmon can be many eV wide, and another zero could have counted. Its energy hasn't been tested against measurement."], "caution": "The crystal's structure or ground state is in some doubt; see the notes after the results.", "values": {"unscreened_plasma_energy_of_free_electrons_eV": 2.97, "lowest_plasmon_eV": 14.03, "interband_onset_eV": null, "reflectance_percent": {"450 nm": 50, "550 nm": 54, "633 nm": 53, "650 nm": 52}, "permittivity_at_633_nm": {"ε1": 4.1, "ε2": 22}, "interband_ε2": {"0.5 eV": 56, "0.75 eV": 35, "1 eV": 32, "1.25 eV": 33, "1.5 eV": 25, "2 eV": 22, "3 eV": 14, "5 eV": 12}, "colour_CIELAB": {"L*": 78, "a*": -3, "b*": 3, "C*": 4}, "sunlight_absorbed_by_an_opaque_piece_percent": 45, "daylight_through_a_10_nm_film_percent": 21, "absorption_of_a_small_sphere_in_water_um2_per_um3": {"400 to 700 nm": 14, "700 to 1350 nm": 4.9}, "mean_interband_ε2_from_800_to_2500_nm": 34}, "structure": {"cell": {"a": 6.582}, "sites": [["La", "3c", 0, 0.5, 0.5], ["Ru", "3d", 0.5, 0, 0], ["Ga", "1b", 0.5, 0.5, 0.5], ["Ga", "8g", 0.2013, 0.2013, 0.2013]], "relaxed_in": "r²SCAN", "starting_structure": "a calculated one, made by putting other elements into a structure from the Materials Project or the Crystallography Open Database and relaxing it with the learned potential PET-OMat"}, "ground_state": {"method": "r²SCAN", "program": "dft", "energy_above_hull_meV_per_atom": 67, "magnetic_order": "ferromagnetic", "kind_of_order_is_decided_in_this_method": false}, "notes_on_the_results": {"notes": ["The mean ε₁ first rises through zero at 0.76 eV, but with an ε₂ of 36 that is too damped to count as a plasmon. The lowest zero that is sharp, or has little loss, is the plasmon at 14.03 eV.", "Up to 8 eV, the mean ε₂ of the transitions between bands has a local peak of 13 at 4.1 eV. It is already over 1 at 0.3 eV, the lowest energy that is looked at, so no onset is given. A clear window, in which it stays under 1 just above the plasmon, is looked for only where the plasmon lies under 5 eV.", "Between 0.5 and 5 eV, a small sphere of it in water absorbs with its most prominent peak at 3.65 eV, where its cross-section for each volume is 37 μm² per μm³ and ε is −0.39 + 9.4i. By 5 eV that cross-section has risen further, to 46. The sphere's plasmon needs ε₁ near −3.5 and a small ε₂.", "The remaining notes are on the crystal's structure and ground state.", "DFT often gives a metal weak moments that the real one lacks, so this one's may not be real."]}, "run_times": {"this_property": ["r²SCAN single point with independent-particle optics (15 atoms, 500 k-points, 235 bands, k·p interpolation between the k-points, spin-polarised): 90 s on 16 vCPUs (AMD EPYC)."]}}